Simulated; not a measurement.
{"title": "A matched pair for the selective deposition of Ru: Ru(EtCp)(NC₄H₄), with Hacac as the inhibitor, on TiN(100) and on Si₃N₄", "precursor": "Ru(EtCp)(NC₄H₄) [(ethylcyclopentadienyl)(pyrrolyl)ruthenium]", "inhibitor": "Hacac [acetylacetone (enol)]", "co-reactant": "H₂ [hydrogen]", "series": ["Selective deposition: each precursor, after Hacac [acetylacetone (enol)], on two surfaces. The first is bare TiN(100), and the second is amorphous Si₃N₄ with 4.3 NH₂ and 4.3 NH per nm²", "Selective deposition: Ru(EtCp)(NC₄H₄) [(ethylcyclopentadienyl)(pyrrolyl)ruthenium], after each inhibitor, on two surfaces. The first is bare TiN(100), and the second is amorphous Si₃N₄ with 4.3 NH₂ and 4.3 NH per nm²"], "method": "Plane-wave PAW DFT, on periodic slabs. Learned potentials quenched any glass and proposed the poses and paths, and r²SCAN+rVV10 refined the lowest, so it gives the structures, bond lengths and charges. The other functionals' energies are single points on those structures, with hybrids only where the slab has a gap. A lower pose or path may exist, and only a few sorts of first reaction were searched. On a layer those were up to three sorts at what is left of the surface, and one attack on the inhibitor.", "known_errors": "Such calculations failed our test of whether they predict a measured selectivity. A kinetic rule, which we fixed beforehand, turned their energies into a call of growth on one surface, on the other, or with no selectivity. It was right for 22 of 50 published cases (44%), where always saying “no selectivity” is right for 25. Of the 25 selective cases it got 6 and had 3 backwards, and it called 9 of the other 25 selective. Where all the functionals agreed it was right for 19 of 38. On 24 further cases it got 11, as does that same guess. This tests the slabs, the energies and that rule together, and says nothing of any one energy's accuracy. The simpler comparisons of rates that are given here weren't tested themselves, and neither they nor the methods' agreement should be read as a forecast of whether or where a film grows. Each surface is one small, ideal patch, which is taken to stay as it is. A rate is that of the most reactive site that was found, however scarce, so a face with few such sites can seem as reactive as one with many. Steps, grain boundaries, dirt, later reactions, the precursor's decomposition in the gas and the growth of nuclei are left out, so a ratio of first steps' rates isn't a film's selectivity. This method's transition states missed our check against measurements: r²SCAN+rVV10 put 18 of 19, mostly of small molecules on silicon and metals, lower against the gas than experiments do, and was off by 0.38 eV on average (76% of their mean size, or 3.7 decades in a rate at 250 °C), and rev-vdW-DF2 by 0.30 eV (59%). A second check judged r²SCAN+rVV10's mean errors by pass marks that we fixed beforehand. Its measurements are mostly of small molecules, and its desorptions mostly of weakly bound ones, near 200 K. The 55 free-energy barriers to desorption from metals were 22% off, mostly too high, which passes, but is no better than guessing one value for all (rev-vdW-DF2 was 30% off, mostly too low, and misses). Without Au and Ag r²SCAN+rVV10's error is 32%, which would miss. The 31 on bare oxides and graphite were 18% off, which passes (rev-vdW-DF2 was 29% off, and misses). The 20 prefactors of desorption were 1.5 decades off, mostly too high, which only just passes, but is no better than guessing one value for all. The 16 free-energy barriers to a first reaction on metals were 26% off, mostly too low, which misses (rev-vdW-DF2 was 26% off, mostly too low, and misses). The 14 free-energy barriers to a layer's decomposition on metals were 51% off, mostly too high, which misses, and is no better than guessing one value for all (rev-vdW-DF2 was 50% off, and misses). The worst was four times too high, in a perfect layer that left its fragments no free site, and 3 more layers gave no value. The 10 chances that a precursor reacts at a collision were 4.2 decades off, too high in 8, which misses, and is no better than guessing one value for all (rev-vdW-DF2 was 4.0 decades off, too high in 8, and misses). About half of those references are our estimates from the dose that saturates a face, whereas the calculation is for its best site. The 12 chances that H₂ or CH₄ reacts at a collision with a metal were 1.6 decades off, too high in 12, which passes (rev-vdW-DF2 was 1.0 decades off, too high in 10, and passes). The 43 full layers' densities were 27% off, which misses. On metals the outcome was right for 42 of 43 molecules that react on heating, and 18 of 27 that leave whole, which misses. Another 5 of its slowest cases hadn't ended. No rate was checked for a precursor of Mo, Ru or Hf, on a native oxide, or for any precursor on a layer. The Si₃N₄ slab isn't in its lowest form. The values here count from the slab as it was prepared, unless they say otherwise.", "definitions": "Energies are electronic ones, in eV, with no zero-point term. A binding energy, a top and a reaction energy count from the surface and the molecule apart, and are negative where they lie lower. A reaction's top is its highest saddle, or what stands in for one, and its products may lie higher still. Its barrier is that top above the whole molecule's bound state, as it's given. No barrier was searched between that state and the gas or a path's start, so the desorption barrier is taken as the binding's size. A reaction's values are those of the site where its path was followed, and its product may lie lower at another. A table of the fastest reaction's rates takes each method's own fastest at each temperature. But on a layer each reaction's way in from the gas was followed too, and gives the top where it's the harder step. A layer's loss counts from the intact layer, with any co-reactant apart. It's that of one of the better-held molecules, so a weaker one may go sooner, and the last ones later. A method that has no value for it is given r²SCAN+rVV10's in the fates. Those and the uptakes are a freshly dosed layer's, before any co-reactant. A star marks what is bound to the surface, and ·H a molecule or ligand that has taken up a hydrogen.", "rates": {"about": "Rates are by transition-state theory, from each named method's energies on r²SCAN+rVV10's structures, with a value for each temperature. The spread is the range of the methods' logarithms. rev-vdW-DF2 and optB88-vdW are close kin, so their agreement shows little. Gases are ideal, with their translation, rigid rotation, symmetry number and spin. Calculated vibrations are r²SCAN+rVV10's harmonic ones, of the whole molecule and of the surface's light atoms that it engages. A small imaginary one counts as real, and any under 50 cm⁻¹ is raised to that. Estimated vibrations come from a rule of ours, which turns a gas's rigid motions into soft vibrations and is fitted to calculated ones, so their prefactors are only typical ones. On 919 calculated states, most of them outside that fit, it misses the free energy's thermal part by 12% on average (about 13-fold in a rate at 280 °C), and by far more with bulky ligands, so it's shifted to match a like calculated state where there is one. For a bulky precursor that is bonded or reacting on an insulator's layer, that shift instead comes from fits of ours to how tightly its structure is held, made on about 4,000 calculated states. With each face left out in turn, they miss those states' thermal part by 5% on average (about threefold in a rate at 250 °C). They're less sure in the most crowded states, and at a top that is no saddle. On a conductor's layer the same fits are used, and are less sure, since they were made on insulators. They're corrected there by half of their mean miss on the clean face, for that precursor or else for others. Every site is taken to cover 0.2 nm², to match the calculated one, to ignore its neighbours and to trap each molecule that strikes it while it's empty. Desorption follows from that by detailed balance. “At once” marks a constant over kT/h, about 10¹³ s⁻¹, where this theory fails and no spread is given. A reaction's rate is how fast an unreacted site is converted for good, if that were its only reaction. A product can fall back until its by-product leaves, or until a further step uses it up, which is assumed to take a second. Only the time that a site spends unreacted is counted, unless a reaction's note says otherwise, so a rate can exceed that step's. A layer's group that leaves as a molecule counts as lost only once it's in the gas. An H atom that splits off an arriving molecule on a metal is assumed not to return. The rate includes the wait for a molecule, so it can't exceed the collisions, and methods that all reach that limit may still differ on the barrier. Tunnelling, other conformers and a weakly bound molecule's free gliding are left out, so the spread isn't the whole error. These are single steps on an ideal face, and not rates of growth.", "celsius": [150, 250, 350], "pressures_Pa": {"precursor": 10, "inhibitor": 100, "co-reactant": 100}}, "surfaces": {"TiN(100)": {"is": "bare TiN(100)", "work_function_eV": {"r²SCAN+rVV10": 2.79}}, "Si₃N₄": {"is": "amorphous Si₃N₄ with 4.3 NH₂ and 4.3 NH per nm²", "note": "This is one patch of 1.2 nm² of one glass, whose sites differ from each other and from other patches'. Its top has tetrahedra that share an edge, which may be unusually reactive.", "slab's_band_edges_from_the_vacuum_eV": {"r²SCAN+rVV10": {"highest_filled": -4.53, "lowest_empty": -0.76}, "HSE06-D3(BJ)": {"highest_filled": -5.15, "lowest_empty": -0.75}}}}, "precursor_on_the_clean_surfaces": {"TiN(100)": {"cell": "1.16 nm², 104 atoms before the gas, 3×3 k-points and 510 eV", "doubts": ["Some of these results are doubtful; see the notes after them."], "whole_molecule": {"held_by": "1 bond between its N and the face's Ti", "shortest_distances_Å": {"its N to the face's Ti": 2.24}, "bader_charge_of_the_bound_molecule_e": -0.11, "binding_energy_eV": {"r²SCAN+rVV10": -1.65, "rev-vdW-DF2": -1.42, "optB88-vdW": -1.66, "spread": "0.24 eV (15%)"}, "vibrations": "calculated", "desorption": {"log10_prefactor_per_second_at_250_C": 18.3, "log10_rate_constant_per_second": {"r²SCAN+rVV10": [-0.3, 3.2, 5.6], "rev-vdW-DF2": [2.3, 7.4], "optB88-vdW": [-0.5, 3.1, 5.5]}}}, "fastest_reaction_by_r²SCAN+rVV10_at_250_C": {"equation": "Ru(EtCp)(NC₄H₄) → Ru(EtCp)* + NC₄H₄*", "doubts": ["Its top is the highest structure on the lowest way through all that DFT's search calculated, and may be no true saddle.", "Some of these results are doubtful; see the notes after them."], "sort": "scission of its Ru–NC₄H₄ bond", "lengths_at_its_top_Å": {"Ru–N, parting": 2.97, "Ru–C, parting": 3.17}, "bader_charge_of_the_gas's_atoms_at_its_end_e": -0.99, "reaction_energy_eV": {"r²SCAN+rVV10": -2.56, "rev-vdW-DF2": -2.2, "optB88-vdW": -2.53, "spread": "0.36 eV (14%)"}, "vibrations": "calculated and estimated", "log10_prefactor_per_second_at_250_C": 13.2, "notes_on_the_results": {"doubts": ["An approximate top stands in for its transition state, so its rate is rough.", "A stretch of that way, between two like minima, has no located saddle, and a higher one may lie there.", "Its reaction energy is that of a lower form of the product, to which no way was calculated."]}}, "other_reactions": [{"equation": "Ru(EtCp)(NC₄H₄) → C₁₁H₁₂NRu* + H*, by C–H scission, with the H going to the face's N", "doubts": ["Some of these results are doubtful; see the notes after them."], "r²SCAN+rVV10": {"reaction_energy_eV": -0.91}, "notes_on_the_results": {"doubts": ["At 250 °C its product mostly falls back.", "On its path the molecule comes near its periodic image, so the values include that contact."]}}, {"equation": "Ru(EtCp)(NC₄H₄) → C₁₁H₁₂NRu* + H*, by C–H scission, on the face's metal atoms", "doubts": ["Some of these results are doubtful; see the notes after them."], "r²SCAN+rVV10": {"reaction_energy_eV": -1.63}, "notes_on_the_results": {"doubts": ["Its path passes through a minimum at -2.63 eV in r²SCAN+rVV10, and its rate includes the wait there, with another state's vibrations standing in for that minimum's."]}}, {"equation": "Ru(EtCp)(NC₄H₄) → Ru(NC₄H₄)* + EtCp*", "doubts": ["Some of these results are doubtful; see the notes after them."], "r²SCAN+rVV10": {"reaction_energy_eV": -1.71}, "notes_on_the_results": {"doubts": ["Its path passes through a minimum at -2.60 eV in r²SCAN+rVV10, and its rate includes the wait there, with another state's vibrations standing in for that minimum's.", "On its path the molecule comes near its periodic image, so the values include that contact."]}}], "notes_on_the_results": {"doubts": ["The lowest pose, at -2.58 eV in r²SCAN+rVV10, has one of the molecule's own bonds open. It isn't taken as the bound molecule, as a reaction's path opens such a bond on its way. That can be easy, and a molecule that settles in that pose is held more firmly, and may face higher barriers, than is given."]}}, "Si₃N₄": {"cell": "1.16 nm², 105 atoms before the gas, 1×1 k-points and 510 eV", "whole_molecule": {"held_by": "2 hydrogen bonds between its N and the face's H", "shortest_distances_Å": {"its N to the face's H": 2.08}, "bader_charge_of_the_bound_molecule_e": 0.02, "binding_energy_eV": {"r²SCAN+rVV10": -0.95, "rev-vdW-DF2": -0.86, "optB88-vdW": -1.13, "HSE06-D3(BJ)": -1.05, "ωB97M-V": -1.06, "spread": "0.27 eV (28%)"}, "vibrations": "calculated", "desorption": {"log10_prefactor_per_second_at_250_C": 17.9, "log10_rate_constant_per_second": {"r²SCAN+rVV10": [8.1, 10.0, 11.3], "rev-vdW-DF2": [9.1, 10.8, 11.9], "optB88-vdW": [5.9, 8.2, 9.8], "HSE06-D3(BJ)": [6.8, 9.0, 10.4], "ωB97M-V": [6.7, 8.9, 10.3], "spread": [3.2, 2.6, 2.1]}}}, "fastest_reaction_by_r²SCAN+rVV10_at_250_C": {"equation": "N–H* + Ru(EtCp)(NC₄H₄) → N–Ru(EtCp)* + pyrrole", "doubts": ["Its rate, and any one energy for its whole equation, let the by-product leave as the product takes its settled form, which has more bonds to the face. No barrier to that was searched for, so the rate is an upper limit."], "sort": "exchange of its NC₄H₄ with the face's N–H", "lengths_at_its_top_Å": {"N–H, parting": 1.37, "H–N, forming": 1.23, "Ru–N, forming": 2.19}, "vibrations": "calculated", "log10_prefactor_per_second_at_250_C": 12.2}, "other_reactions": [{"equation": "N–H* + Ru(EtCp)(NC₄H₄) → N–Ru(NC₄H₄)* + EtCpH", "r²SCAN+rVV10": {"the_same_with_the_product_settled_to_a_lower_form_which_the_rates_do_not_use_eV": 2.87}, "notes_on_the_results": {"doubts": ["At 250 °C its product mostly falls back."]}}]}}, "inhibitor_on_the_clean_surfaces": {"TiN(100)": {"cell": "1.16 nm², 104 atoms before the gas, 3×3 k-points and 540 eV", "whole_molecule": {"held_by": "2 bonds between its O and the face's Ti and 1 bond between its C and the face's Ti", "shortest_distances_Å": {"its O to the face's Ti": 1.99, "its C to the face's Ti": 2.27}, "its_most_stretched_bond": "C–O, by 14%", "bader_charge_of_the_bound_molecule_e": -1.17, "binding_energy_eV": {"r²SCAN+rVV10": -2.19, "rev-vdW-DF2": -1.7, "optB88-vdW": -1.95, "spread": "0.49 eV (22%)"}, "vibrations": "calculated", "desorption": {"log10_prefactor_per_second_at_250_C": 19.9, "log10_rate_constant_per_second": {"r²SCAN+rVV10": [-0.6, 2.7], "rev-vdW-DF2": [0.3, 4.1, 6.6], "optB88-vdW": [-2.6, 1.8, 4.7]}}}, "fastest_reaction_by_r²SCAN+rVV10_at_250_C": {"equation": "Hacac → acac* + H*, by O–H scission, with the H going to the face's N", "doubts": ["Some of these results are doubtful; see the notes after them."], "sort": "scission of its O–H bond at the face's N", "lengths_at_its_top_Å": {"O–H, parting": 1.14, "H–N, forming": 1.37}, "bader_charge_of_the_gas's_atoms_at_its_end_e": -0.5, "vibrations": "calculated", "log10_prefactor_per_second_at_250_C": 14.4, "notes_on_the_results": {"doubts": ["By r²SCAN+rVV10 at 250 °C its H could return within a second, so its rate holds only if that H is carried off."]}}, "other_reactions": [{"equation": "Hacac → C₅H₇O₂* + H*, by C–H scission, with the H going to the face's N", "notes_on_the_results": {"doubts": ["At 250 °C its product mostly falls back."]}}]}, "Si₃N₄": {"cell": "1.16 nm², 105 atoms before the gas, 1×1 k-points and 540 eV", "whole_molecule": {"held_by": "2 hydrogen bonds between its O and the face's H", "shortest_distances_Å": {"its O to the face's H": 2.11}, "bader_charge_of_the_bound_molecule_e": 0.0, "binding_energy_eV": {"r²SCAN+rVV10": -0.72, "rev-vdW-DF2": -0.67, "optB88-vdW": -0.85, "HSE06-D3(BJ)": -0.76, "ωB97M-V": -0.76, "spread": "0.18 eV (25%)"}, "vibrations": "calculated", "desorption": {"log10_prefactor_per_second_at_250_C": 17.4, "log10_rate_constant_per_second": {"r²SCAN+rVV10": [10.2, 11.6, 12.5], "rev-vdW-DF2": [10.8, 12.0, 12.9], "optB88-vdW": [8.6, 10.3, 11.4], "HSE06-D3(BJ)": [9.7, 11.2, 12.2], "ωB97M-V": [9.6, 11.1, 12.1], "spread": [2.2, 1.7, 1.5]}}}, "fastest_reaction_by_r²SCAN+rVV10_at_250_C": {"equation": "NH₂* + Hacac → acac* + NH₃ (one of its paths)", "doubts": ["Its top is the highest structure on the lowest way through all that DFT's search calculated, and may be no true saddle.", "Some of these results are doubtful; see the notes after them."], "sort": "condensation of its O–H with the face's N–H group", "lengths_at_its_top_Å": {"O–H, parting": 1.83, "H–N, forming": 1.02, "Si–O, forming": 1.73}, "reaction_energy_with_the_by_product_in_the_gas_eV": {"r²SCAN+rVV10": -0.43, "rev-vdW-DF2": -0.37, "optB88-vdW": -0.56, "HSE06-D3(BJ)": -0.5, "ωB97M-V": -0.58, "spread": "0.21 eV (49%)"}, "vibrations": "calculated", "log10_prefactor_per_second_at_250_C": 11.9, "notes_on_the_results": {"doubts": ["An approximate top stands in for its transition state, so its rate is rough."]}}, "other_reactions": [{"equation": "Hacac → acac* + H*, by O–H scission, opening one of the face's Si–N bonds", "notes_on_the_results": {"doubts": ["At 250 °C its product mostly falls back."]}}, {"equation": "NH₂* + Hacac → acac* + NH₃ (one of its paths)", "r²SCAN+rVV10": {"reaction_energy_with_the_by_product_in_the_gas_eV": -0.04, "the_same_with_the_product_settled_to_a_lower_form_which_the_rates_do_not_use_eV": -0.2}}]}}, "inhibitor_layers": {"TiN(100)": {"form": "a layer of C₅H₇O₂ from Hacac, held by O–Ti bonds (Hacac → C₅H₇O₂* + ½ H₂)", "doubts": ["Some of these results are doubtful; see the notes after them."], "molecules_in_the_cell": 6, "molecules_per_nm2": 3.4, "height_Å": 5.0, "bonds_to_the_face": {"O–Ti": {"for_each_molecule": 2.0, "mean_Å": 1.98}}, "share_of_the_face_hidden_from_above": 0.95, "widest_opening_from_above_Å": 0.7, "widest_opening_with_one_missing_Å": 2.2, "energy_of_adding_the_first_eV": {"r²SCAN+rVV10": -2.22, "rev-vdW-DF2": -1.87, "optB88-vdW": -2.12, "spread": "0.35 eV (16%)"}, "loss_by_H₂": {"equation": "C₅H₇O₂* + H₂ → Hacac + H*", "note": "In r²SCAN+rVV10 its top is crossed far faster than this, and the rate is set by the escape of what leaves.", "reaction_energy_with_the_by_product_adsorbed_eV": {"r²SCAN+rVV10": 0.97, "rev-vdW-DF2": 1.17, "optB88-vdW": 1.17, "spread": "0.20 eV (21%)"}, "reaction_energy_with_the_by_product_in_the_gas_eV": {"r²SCAN+rVV10": 2.23, "rev-vdW-DF2": 1.91, "optB88-vdW": 2.25, "spread": "0.34 eV (15%)"}, "vibrations": "calculated", "log10_rate_per_molecule_per_second": {"r²SCAN+rVV10": [-16.7, -11.6, -8.1], "rev-vdW-DF2": [-12.9, -9.2, -7.2], "optB88-vdW": [-16.9, -11.8, -8.3], "spread": [4.0, 2.6, 1.1]}}, "notes_on_the_results": {"doubts": ["The program warned of the cell with 3 molecules (density in vacuum).", "The program warned of the cell with 4 molecules (density in vacuum).", "The program warned of the cell with 5 molecules (density in vacuum).", "The program warned of the cell with 7 molecules (density in vacuum).", "The program warned of the layer with a hole (density in vacuum)."]}}, "Si₃N₄": {"form": "a layer of C₅H₇O₂ from Hacac, held by O–Si bonds, in place of some of the face's NH₂ (Hacac + NH₂* → C₅H₇O₂* + NH₃)", "molecules_in_the_cell": 4, "molecules_per_nm2": 3.4, "height_Å": 4.0, "bonds_to_the_face": {"O–Si": {"for_each_molecule": 1.0, "mean_Å": 1.68}}, "hydrogen_bonds": {"the face's N–H to its O": {"for_each_molecule": 1.0, "mean_Å": 2.02}}, "share_of_the_face_hidden_from_above": 0.93, "widest_opening_from_above_Å": 1.2, "widest_opening_with_one_missing_Å": 3.9, "face's_protons_left_in_the_cell": {"N–H": 7}, "energy_of_adding_the_first_eV": {"r²SCAN+rVV10": -0.43, "rev-vdW-DF2": -0.37, "optB88-vdW": -0.56, "HSE06-D3(BJ)": -0.5, "ωB97M-V": -0.58, "spread": "0.21 eV (49%)"}, "notes_on_the_results": {"doubts": ["By r²SCAN+rVV10 this form wouldn't be taken up in 100 s at 100 Pa and then stay for a second, between 100 and 300 °C, so the layer may not form."]}}}, "precursor_on_a_full_layer": {"TiN(100)": {"cell": "1.78 nm², with 244 atoms in the slab and its layer, 2×2 k-points and a cutoff of 540 eV", "not_searched": ["The clean face's reaction Ru(EtCp)(NC₄H₄) → Ru(NC₄H₄)* + EtCp* wasn't searched here.", "The clean face's reaction Ru(EtCp)(NC₄H₄) → C₁₁H₁₂NRu* + H*, by C–H scission, with the H going to the face's N wasn't searched here."], "whole_molecule": {"held_by": "no bond or hydrogen bond, going by distances", "shortest_distances_Å": {"its H to an inhibitor's C": 2.68}, "height_of_its_Ru_above_the_undisturbed_layer's_highest_heavy_atom_Å": 3.7, "bader_charge_of_the_bound_molecule_e": 0.0, "binding_energy_eV": {"r²SCAN+rVV10": -0.58, "rev-vdW-DF2": -0.5, "optB88-vdW": -0.73, "spread": "0.23 eV (40%)"}, "vibrations": "estimated", "desorption": {"log10_rate_constant_per_second": {"r²SCAN+rVV10": [12.4, "at once", "at once"], "rev-vdW-DF2": ["at once", "at once", "at once"], "optB88-vdW": [10.6, 12.0, 13.0]}}}}, "Si₃N₄": "It isn't given here, since this layer isn't shown to stay at any of these temperatures, by any of the methods."}, "precursor_on_a_layer_with_one_molecule_missing": {"TiN(100)": {"cell": "1.78 nm², with 230 atoms in the slab and its layer, 2×2 k-points and a cutoff of 540 eV", "whole_molecule": {"held_by": "no bond or hydrogen bond, going by distances", "shortest_distances_Å": {"its N to an inhibitor's H": 2.48}, "height_of_its_Ru_above_the_undisturbed_layer's_highest_heavy_atom_Å": 3.0, "bader_charge_of_the_bound_molecule_e": 0.0, "binding_energy_eV": {"r²SCAN+rVV10": -0.69, "rev-vdW-DF2": -0.58, "optB88-vdW": -0.84, "spread": "0.26 eV (38%)"}, "vibrations": "estimated", "desorption": {"log10_prefactor_per_second_at_250_C": 18.0, "log10_rate_constant_per_second": {"r²SCAN+rVV10": [11.1, 12.4, "at once"], "rev-vdW-DF2": [12.4, "at once", "at once"], "optB88-vdW": [9.3, 11.0, 12.1], "spread": [3.1, null, null]}}}, "reactions": "The clean face's reaction Ru(EtCp)(NC₄H₄) → Ru(NC₄H₄)* + EtCp* wasn't searched here. The clean face's reaction Ru(EtCp)(NC₄H₄) → C₁₁H₁₂NRu* + H*, by C–H scission, with the H going to the face's N wasn't searched here. The products of scission of one of its C–H bonds on the face's metal atoms didn't keep their bonds as DFT relaxed them. The products of scission of its Ru–NC₄H₄ bond didn't keep their bonds as DFT relaxed them. The products of an attack at the O that anchors the inhibitor, with a ligand going to the face's Ti didn't keep their bonds as DFT relaxed them."}, "Si₃N₄": "It isn't given here, since this layer isn't shown to stay at any of these temperatures, by any of the methods."}, "comparison": {"about": "These are calculated steps on ideal slabs, and no forecast of whether or where a film grows, even where the methods agree. A rule that we built on such steps called 22 of 50 published cases of selective deposition rightly (44%), where always saying “no selectivity” gets 25. What follows comes from the same states as the rates above. The precursor's uptake is how often an empty site gains it for at least a second. Where the bound molecule stays that long, every collision is assumed to count, less any that a calculated saddle before that state turns back. Otherwise it's the collisions times the chance of its likeliest reaction that leaves its central atom there. It has a range where a product can fall back or carry that atom off, or where the whole molecule, if it ignored its neighbours, would fill most sites but leaves within a second, as the further step that uses that state up takes a second or no time. Where r²SCAN+rVV10 has a by-product leave within that second, its calculated exit is the further step, and gives no range. By our own criterion the inhibitor stays where a lone molecule takes the layer's form within 100 s at 100 Pa, and then can't return to the gas within a second. A form that loses an H to a metal, or an acidic one to a bare metallic nitride's N or a metal's adsorbed O (whose hop to the metal is assumed), stays instead unless it's over 0.2 eV uphill in free energy, with that H adsorbed or gone as H₂ at 0.1 Pa, and always where we lack the H's energy. The layer is then taken to be complete, unless heat removes one of its molecules, or takes one over the top of a scission on a metal (other than a β hydrogen's), within a second, which may only thin it, and the precursor then has no rate. Nor has it where a form that wouldn't last crosses such a top, or loses one of two fragments other than H, sooner than it returns to the gas. Otherwise, where no form stays the surface is taken to be clean, though a few molecules may still break there, and where only another form does, whose layer wasn't calculated, the precursor has no rate. A layer is full by our own cut-off on what a further molecule gains, and a missing molecule's site is as it was before the inhibitor came. Further bonds, cross-links and reactions of a molecule's leftover ligands are left out, and only a few sorts of loss were searched. A form that has given off a by-product is assumed not to return, though on a hydroxylated oxide it might, by taking a neighbouring OH's proton.", "the_inhibitor's_fate": {"TiN(100)": {"note": "These leave out its decomposition, which has no calculated rate.", "r²SCAN+rVV10": ["stays unless it decomposes", "stays unless it decomposes", "stays unless it decomposes"], "rev-vdW-DF2": ["stays unless it decomposes", "stays unless it decomposes", "stays unless it decomposes"], "optB88-vdW": ["stays unless it decomposes", "stays unless it decomposes", "stays unless it decomposes"]}, "Si₃N₄": {"r²SCAN+rVV10": ["reacts too slowly to stay", "reacts too slowly to stay", "reacts too slowly to stay"], "rev-vdW-DF2": ["reacts too slowly to stay", "reacts too slowly to stay", "reacts too slowly to stay"], "optB88-vdW": ["reacts too slowly to stay", "reacts too slowly to stay", "reacts too slowly to stay"], "HSE06-D3(BJ)": ["reacts too slowly to stay", "reacts too slowly to stay", "reacts too slowly to stay"], "ωB97M-V": ["reacts too slowly to stay", "reacts too slowly to stay", "reacts too slowly to stay"]}}, "log10_of_the_precursor's_uptake_on_TiN(100)_over_that_on_Si₃N₄": {"without the inhibitor": {"r²SCAN+rVV10": [9.8, 8.8, 8.0], "rev-vdW-DF2": [9.0, 7.4, 6.3], "optB88-vdW": [6.6, 6.4, 6.1], "spread": [3.2, 2.4, 1.9]}}, "at_250_C": {"the inhibitor": "By r²SCAN+rVV10, on TiN(100) the inhibitor stays unless it decomposes, and on Si₃N₄ it reacts too slowly to stay. On TiN(100) the layer's form lasts only if the H that it loses is carried off. On TiN(100) no rate is given for the layer's loss by heat. On Si₃N₄ the inhibitor would react in about 10^4.3 s, so a longer dose or a slightly lower barrier would leave some of it. On Si₃N₄ the inhibitor's own barrier is rough, as its top is no saddle.", "without the inhibitor": "By r²SCAN+rVV10, on TiN(100) the precursor is taken up by reacting (Ru(EtCp)(NC₄H₄) → C₁₁H₁₂NRu* + H*, by C–H scission, on the face's metal atoms), at about 10^4 s⁻¹. On TiN(100) the uptake is that into a deep minimum on that path, from which the rest of the reaction can be far slower. On TiN(100) that holds only if the H that it loses doesn't return. On Si₃N₄ the precursor is taken up by reacting (N–H* + Ru(EtCp)(NC₄H₄) → N–Ru(EtCp)* + pyrrole), at about 10^-5 s⁻¹. On Si₃N₄ part of that reaction's way has no calculated top, so the rate may be too high. Its calculated uptake is at least tenfold faster on TiN(100) by all 3 methods."}}, "run_times": {"about": "Measured hours of all the calculations that this pair draws on, most of which other records share. A card is a GPU.", "programs": ["dft", "dft", "PET-MAD-S 1.6.0", "dft-python", "simple-dftd3 1.7"], "r²SCAN+rVV10": {"core_hours": 3781.77}, "rev-vdW-DF2": {"core_hours": 163.69}, "optB88-vdW": {"core_hours": 188.42}, "HSE06-D3(BJ)": {"core_hours": 44.06, "card_hours": 0.1}, "ωB97M-V": {"core_hours": 110.54, "card_hours": 0.18}, "searches, and other runs": {"core_hours": 951.01, "card_hours": 0.27}}}